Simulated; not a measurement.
{"formula": "Ti6MoIn5", "space_group": "C2/m", "property": "Bader charges", "method": {"name": "r²SCAN, with Bader's analysis of the density", "program": "our DFT code", "known_error": "In our tests on over 100 crystals, our DFT code's and VASP's mean charges of an element differed by 0.01 e in the median, and by about 0.3 e at most, in perchlorates, where our DFT code's match a calculation with all the electrons."}, "notes": ["Sites are numbered by element in the order of the structure's list, and are given only where an element's atoms differ by 0.05 e or more.", "A Bader charge is not an oxidation state: in a salt it's usually smaller, and in an alloy it also counts how the atoms share the space.", "Our own script averages the atoms' charges, and gives any maximum of the density on a bond between two like atoms of a non-metal or metalloid to those atoms.", "Electrons between the atoms, as in an electride, count as an atom's unless the density has a maximum there.", "The remaining notes are on the crystal's structure and ground state.", "r²SCAN can give a metal moments that are too large, or that the real one lacks, and can choose the wrong order."], "caution": "The crystal's structure or ground state is in some doubt; see the notes after the results.", "values": {"mean_charges_e": {"Ti": 0.95, "Mo": -1.19, "In": -0.9}, "charges_of_unlike_sites_e": {"In1": -0.96, "In2": -0.88, "In3": -0.9}, "mean_basin_volumes_Å3": {"Ti": 13.1, "Mo": 23.7, "In": 24.1}}, "structure": {"cell": {"a": 14.502, "b": 6.026, "c": 5.112, "beta": 92.24}, "sites": [["Ti", "4g", 0, 0.2367, 0], ["Ti", "8j", 0.1583, 0.2388, 0.6552], ["Mo", "2c", 0, 0, 0.5], ["In", "2d", 0, 0.5, 0.5], ["In", "4i", 0.1672, 0, 0.172], ["In", "4i", 0.331, 0, 0.8409]], "relaxed_in": "r²SCAN", "starting_structure": "a calculated one from the Alexandria database"}, "ground_state": {"method": "r²SCAN", "program": "our DFT code", "energy_above_hull_meV_per_atom": 60, "magnetic_order": "antiferromagnetic", "kind_of_order_is_decided_in_this_method": false}, "notes_on_the_results": {"notes": ["The remaining notes are on the crystal's structure and ground state.", "The magnetic order is undecided, since the lowest states are too close to rank with confidence."]}, "run_times": {"this_property": ["Our DFT code, r²SCAN single point with Bader charges (24 atoms, 192 k-points, spin-polarised): 5.5 min on 16 vCPUs (Intel Xeon)."]}}